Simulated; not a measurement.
{"material": "amorphous SiO₂/largely crystalline HfO₂ with an oxide layer of 75% Sr and 25% Ho", "family": "dipole layers between amorphous silica and largely crystalline hafnia", "design": {"dopant": "Sr", "codopant": "Ho", "share": 25}, "added_cations_1e14_per_cm2": {"Ho": 1.81, "Sr": 5.44}, "method": "Learned potentials made this structure. NEP89 quenched the two films, and PET-MAD relaxed them, and then, with every mass set to 25 u, melted the middle of the stack at 5000 K, held it at 3200 K for 4.5 ps, cooled it to 1400 K in 9 ps and then to 100 K, and relaxed it. r²SCAN in our DFT code at 500 eV (PAW, Γ point, dipole correction) then relaxed it for up to 12 steps, towards 0.12 eV/Å. Atoms tagged 0 stayed where the potentials put them, and those tagged 2 moved as one body. The undoped stacks' and crystalline oxides' values were calculated beforehand in our DFT code, with the same PAW files. A threshold shift is the vacuum step of a blank, which is the same stack with a layer of HfO₂, less this stack's. The learned potential is poor for open 4f shells, so it melted Y in place of Ho, and only the DFT relaxation tells the two apart. There Ho is trivalent, with its 4f electrons held in the core, so their levels are left out of the gap.", "check_against_measurements": "This method missed its check: for six elements, differences between mean shifts were 0.32 V off, where 0.25 was allowed and predicting no change gives 0.44. That supports a large change's direction, and not its size. The other quantities are unchecked. No measured shift was compared for Ho. Measured with Sr alone, in other stacks: the most negative of five caps of unknown dose (Kirsch et al., Applied Physics Letters, 2008), whose shifts were 0.25 to 0.6 V in size (Sivasubramani et al., VLSI Symposium 2007).", "limits": "There is no silicon channel, gate metal or fixed charge, and the layer was put at the interface by hand. The potentials have no explicit long-range electrostatics. PET-MAD's energies favour large dipoles more than r²SCAN's do, so it probably exaggerates differences between layers. The slab's free faces can set its gap. The melt's height is fixed by an assumed volume for each oxide, which the added thickness mostly repeats.", "note": "This is one small glass. Its step scatters from glass to glass by 0.6 to 1.2 V, depending on the layer, so only the mean of many is a prediction. A state's shares are as our DFT code divides it among the atoms, and another division would give other shares.", "caution": "Some of these results are doubtful; see the notes after them.", "zero_of_the_shifts": "The blank only adds HfO₂ to HfO₂, which should shift nothing, yet its vacuum step lies 0.26 ± 0.05 V from that of the stack with no layer, for an unknown cause. So the zero of these shifts is unsure by about that much, and those from the blank were mostly more negative than the measured ones.", "threshold_shift_of_all_cells_V": {"mean": -0.954, "standard_error": 0.081, "cells": 128, "mean_from_the_stack_with_no_layer": -0.689}, "r2SCAN": {"vacuum_step_hafnia_less_silica_eV": 2.143, "slab_gap_eV": 1.64, "highest_filled_state_shares": {"O": 0.95, "Si": 0.0, "Hf": 0.05, "Ho": 0.0, "Sr": 0.0}, "lowest_empty_state_shares": {"O": 0.61, "Si": 0.39, "Hf": 0.0, "Ho": 0.0, "Sr": 0.0}, "threshold_shift_V": -2.939, "largest_force_left_eV_per_angstrom": 0.091, "dopants": {"Ho": {"effective_coordination_number": 5.75, "oxygen_bond_angstrom": 2.278, "share_of_its_oxygens_on_Si": 0.33, "share_of_its_oxygens_on_Hf": 0.75}, "Sr": {"effective_coordination_number": 5.68, "oxygen_bond_angstrom": 2.556, "share_of_its_oxygens_on_Si": 0.45, "share_of_its_oxygens_on_Hf": 0.62}}, "Si_O_Si_bridges": 43, "oxygens_on_one_Si": 9, "O_O_bonds": 0}, "structure_from_the_learned_potentials": {"cell_angstrom": [10.5, 10.5, 29.0], "elements": "O Si O O Si O O O Si O O O Si Si O O Si O O Si Si Si O O O O O O O Si Si O O Si O Si Si O Si O O O O O O O Si O O Si O Si O Si O Si O O O Si O O O Si O O Si Si O O O O O O Hf O O Hf O Hf O Hf O O Hf O O O O O O Hf O O Hf Hf O O Hf O Hf O O O O O O Hf Hf Hf O Hf O Hf Hf O Hf O O O O Hf O O O Hf Hf O O Hf O O O Hf O O Hf O O O Hf O O O Ho O Ho Sr O Sr O O O O Sr Sr O O Sr Sr O", "tags": "11101001111001111000000001101101110011010000100011111010011010010000101122212222121121212211212111112211211111222112112211221221122212111222122111111111111111111", "positions_angstrom": [[0.322, 5.306, 12.797], [2.37, 2.153, 15.553], [6.029, 6.244, 9.037], [5.727, 4.44, 7.262], [2.738, 7.877, 10.83], [9.86, 3.636, 5.862], [4.069, 10.345, 7.6], [10.445, 0.101, 12.401], [0.793, 1.31, 11.774], [6.941, 3.921, 9.674], [2.478, 6.771, 12.025], [3.89, 1.062, 5.258], [5.192, 7.603, 6.046], [5.652, 1.781, 11.004], [1.146, 4.844, 10.111], [3.303, 5.677, 8.989], [1.667, 5.968, 9.17], [2.062, 2.992, 5.611], [9.553, 6.292, 6.02], [6.739, 4.906, 8.419], [4.602, 10.347, 6.055], [10.162, 10.208, 6.488], [0.714, 2.523, 7.798], [4.682, 3.587, 5.174], [3.867, 2.398, 7.517], [1.46, 2.983, 16.677], [2.386, 1.261, 12.101], [0.279, 1.008, 5.69], [8.961, 2.297, 9.252], [8.855, 8.971, 9.098], [3.622, 2.554, 5.897], [1.601, 7.574, 9.758], [4.949, 0.393, 11.649], [9.604, 9.176, 12.278], [6.201, 0.14, 6.223], [4.479, 6.776, 8.89], [1.077, 6.734, 13.028], [0.599, 1.252, 10.176], [4.22, 1.172, 8.542], [3.164, 0.789, 9.721], [7.399, 4.626, 5.286], [4.439, 8.884, 5.348], [8.222, 4.952, 7.733], [5.248, 6.187, 5.251], [5.56, 1.529, 9.361], [1.017, 6.368, 7.727], [5.783, 4.693, 5.669], [9.318, 7.638, 8.356], [1.815, 6.764, 14.429], [9.873, 3.978, 12.739], [2.796, 9.313, 11.563], [3.38, 0.297, 11.251], [1.351, 0.945, 15.152], [8.778, 4.847, 6.186], [8.396, 9.248, 13.248], [7.301, 9.563, 6.726], [8.658, 9.953, 5.947], [0.41, 2.737, 12.397], [2.66, 3.403, 14.495], [10.303, 7.266, 7.111], [7.271, 1.874, 11.258], [10.142, 0.188, 8.042], [4.367, 7.405, 7.416], [8.068, 3.034, 10.413], [7.586, 9.566, 8.328], [0.325, 8.695, 6.458], [10.347, 1.604, 8.809], [0.586, 2.57, 6.183], [8.868, 3.968, 11.457], [6.732, 8.081, 6.323], [9.141, 9.176, 10.611], [4.234, 7.748, 10.183], [8.726, 9.462, 21.812], [5.227, 6.739, 22.011], [1.727, 8.213, 23.397], [3.331, 9.3, 15.209], [3.468, 1.818, 23.82], [10.473, 0.377, 22.29], [5.22, 4.21, 21.814], [10.473, 5.626, 22.298], [2.195, 2.647, 19.091], [5.229, 8.212, 23.401], [3.365, 5.371, 20.066], [1.625, 5.679, 18.205], [6.974, 0.375, 22.298], [8.672, 5.224, 18.019], [6.972, 1.815, 23.826], [8.91, 0.522, 18.166], [10.477, 9.508, 23.764], [1.724, 6.739, 22.009], [0.162, 8.227, 19.667], [8.94, 9.529, 19.546], [1.723, 1.489, 22.005], [7.74, 5.933, 15.274], [8.721, 2.962, 23.402], [10.157, 6.651, 18.315], [2.032, 8.178, 17.743], [8.72, 8.095, 18.098], [8.797, 4.478, 16.079], [6.768, 3.661, 16.308], [1.721, 2.961, 23.398], [6.98, 9.509, 23.774], [4.073, 5.736, 16.991], [9.249, 2.53, 16.797], [3.476, 7.069, 23.82], [6.951, 0.593, 15.767], [1.487, 0.159, 17.897], [3.428, 6.891, 18.584], [8.355, 4.236, 19.739], [5.805, 5.836, 15.838], [10.473, 1.814, 23.822], [3.474, 5.626, 22.296], [8.726, 6.739, 22.01], [1.755, 9.465, 19.62], [1.54, 4.325, 19.751], [8.723, 1.492, 22.008], [1.622, 9.574, 16.162], [5.603, 0.619, 18.195], [3.479, 9.511, 23.772], [10.478, 7.066, 23.825], [10.217, 3.146, 19.494], [0.331, 1.84, 18.178], [5.232, 9.46, 21.816], [5.224, 1.488, 22.012], [3.388, 8.264, 20.059], [8.728, 8.213, 23.398], [6.974, 5.624, 22.299], [10.301, 5.572, 20.117], [3.833, 1.542, 15.933], [3.474, 0.375, 22.295], [6.964, 4.257, 23.775], [1.73, 9.46, 21.811], [4.892, 5.329, 14.249], [5.221, 2.963, 23.4], [7.042, 10.108, 20.164], [0.088, 0.267, 20.132], [5.114, 9.634, 19.656], [8.715, 4.212, 21.817], [6.978, 7.065, 23.826], [1.721, 4.21, 21.815], [7.355, 1.693, 17.46], [10.466, 4.257, 23.771], [3.47, 4.26, 23.772], [3.537, 0.322, 20.154], [5.088, 9.922, 16.362], [10.381, 5.796, 16.302], [1.998, 5.13, 16.021], [9.394, 0.903, 14.75], [0.148, 7.938, 12.466], [4.665, 2.745, 19.649], [4.858, 2.961, 11.697], [5.798, 7.826, 15.496], [10.376, 9.234, 15.486], [7.04, 5.53, 20.278], [2.737, 4.051, 11.991], [4.174, 7.694, 13.759], [7.112, 2.807, 19.139], [9.219, 3.627, 14.143], [5.294, 2.81, 14.446], [8.253, 8.234, 15.584], [4.959, 8.383, 18.094]]}, "structure_after_r2SCAN": {"cell_angstrom": [10.5, 10.5, 29.0], "elements": "O Si O O Si O O O Si O O O Si Si O O Si O O Si Si Si O O O O O O O Si Si O O Si O Si Si O Si O O O O O O O Si O O Si O Si O Si O Si O O O Si O O O Si O O Si Si O O O O O O Hf O O Hf O Hf O Hf O O Hf O O O O O O Hf O O Hf Hf O O Hf O Hf O O O O O O Hf Hf Hf O Hf O Hf Hf O Hf O O O O Hf O O O Hf Hf O O Hf O O O Hf O O Hf O O O Hf O O O Ho O Ho Sr O Sr O O O O Sr Sr O O Sr Sr O", "tags": "11101001111001111000000001101101110011010000100011111010011010010000101122212222121121212211212111112211211111222112112211221221122212111222122111111111111111111", "positions_angstrom": [[0.247, 5.444, 12.695], [2.151, 2.42, 15.398], [6.033, 6.249, 9.02], [5.727, 4.44, 7.262], [2.722, 7.947, 10.786], [9.86, 3.636, 5.862], [4.069, 10.345, 7.6], [10.335, 0.239, 12.41], [0.744, 1.408, 11.807], [6.907, 3.888, 9.631], [2.404, 6.861, 11.96], [3.89, 1.062, 5.258], [5.192, 7.603, 6.046], [5.642, 1.805, 10.992], [1.119, 4.874, 10.081], [3.305, 5.679, 8.98], [1.671, 6.0, 9.171], [2.062, 2.992, 5.611], [9.553, 6.292, 6.02], [6.739, 4.906, 8.419], [4.602, 10.347, 6.055], [10.162, 10.208, 6.488], [0.714, 2.523, 7.798], [4.682, 3.587, 5.174], [3.867, 2.398, 7.517], [1.256, 3.259, 16.509], [2.344, 1.332, 12.096], [0.279, 1.008, 5.69], [8.928, 2.278, 9.186], [8.854, 8.973, 9.103], [3.622, 2.554, 5.897], [1.627, 7.626, 9.676], [4.905, 0.439, 11.629], [9.522, 9.309, 12.287], [6.201, 0.14, 6.223], [4.479, 6.776, 8.89], [0.995, 6.864, 12.964], [0.577, 1.294, 10.188], [4.22, 1.172, 8.542], [3.136, 0.853, 9.697], [7.399, 4.626, 5.286], [4.439, 8.884, 5.348], [8.222, 4.952, 7.733], [5.248, 6.187, 5.251], [5.57, 1.503, 9.342], [1.017, 6.368, 7.727], [5.783, 4.693, 5.669], [9.318, 7.638, 8.356], [1.74, 6.955, 14.345], [9.822, 4.1, 12.653], [2.753, 9.39, 11.488], [3.333, 0.383, 11.242], [1.142, 1.234, 14.924], [8.778, 4.847, 6.186], [8.199, 9.349, 13.086], [7.301, 9.563, 6.726], [8.658, 9.953, 5.947], [0.379, 2.867, 12.342], [2.493, 3.659, 14.353], [10.303, 7.266, 7.111], [7.264, 1.894, 11.236], [10.142, 0.188, 8.042], [4.367, 7.405, 7.416], [8.06, 3.03, 10.368], [7.586, 9.566, 8.328], [0.325, 8.695, 6.458], [10.347, 1.604, 8.809], [0.586, 2.57, 6.183], [8.871, 4.031, 11.32], [6.732, 8.081, 6.323], [9.167, 9.269, 10.574], [4.223, 7.786, 10.143], [8.423, 9.976, 21.632], [4.924, 7.253, 21.832], [1.424, 8.727, 23.217], [3.117, 9.549, 15.132], [3.165, 2.332, 23.641], [10.17, 0.891, 22.111], [4.917, 4.724, 21.635], [10.17, 6.14, 22.118], [1.899, 3.064, 18.967], [4.926, 8.726, 23.222], [3.078, 5.826, 19.892], [1.38, 6.005, 18.015], [6.671, 0.889, 22.118], [8.492, 5.733, 17.802], [6.669, 2.329, 23.646], [8.622, 0.92, 17.963], [10.174, 10.022, 23.584], [1.421, 7.253, 21.83], [-0.141, 8.701, 19.59], [8.639, 9.974, 19.376], [1.42, 2.003, 21.825], [7.53, 6.14, 15.018], [8.418, 3.476, 23.222], [10.034, 7.184, 18.179], [1.549, 8.454, 17.604], [8.53, 8.553, 17.899], [8.686, 4.852, 15.954], [6.495, 4.035, 16.274], [1.418, 3.475, 23.219], [6.677, 10.023, 23.595], [3.85, 6.099, 16.884], [9.021, 2.922, 16.671], [3.173, 7.583, 23.641], [6.649, 1.114, 15.554], [1.227, 0.526, 17.708], [3.12, 7.294, 18.42], [8.085, 4.779, 19.549], [5.64, 6.046, 15.777], [10.17, 2.328, 23.642], [3.171, 6.14, 22.116], [8.422, 7.253, 21.83], [1.469, 9.919, 19.489], [1.227, 4.737, 19.601], [8.42, 2.006, 21.829], [1.377, 9.897, 16.009], [5.346, 1.054, 18.001], [3.176, 10.025, 23.593], [10.175, 7.58, 23.646], [9.927, 3.624, 19.317], [0.057, 2.218, 18.105], [4.929, 9.974, 21.636], [4.921, 2.002, 21.832], [3.066, 8.696, 19.869], [8.424, 8.727, 23.219], [6.67, 6.138, 22.12], [10.036, 6.074, 19.927], [3.599, 1.774, 15.773], [3.17, 0.889, 22.115], [6.661, 4.771, 23.596], [1.427, 9.974, 21.632], [4.709, 5.538, 14.198], [4.918, 3.477, 23.221], [6.746, 10.543, 19.955], [-0.202, 0.776, 19.909], [4.804, 10.106, 19.484], [8.412, 4.726, 21.638], [6.675, 7.579, 23.647], [1.418, 4.724, 21.636], [7.061, 2.132, 17.355], [10.163, 4.771, 23.592], [3.166, 4.774, 23.593], [3.232, 0.781, 19.965], [4.884, 10.284, 16.206], [10.24, 6.103, 16.027], [1.844, 5.375, 15.935], [9.135, 1.219, 14.735], [0.078, 8.076, 12.412], [4.42, 3.323, 19.532], [4.837, 3.007, 11.624], [5.648, 8.083, 15.454], [10.178, 9.518, 15.244], [6.729, 6.026, 20.062], [2.731, 4.19, 12.002], [4.019, 7.913, 13.77], [6.877, 3.279, 19.004], [9.069, 3.811, 14.011], [5.189, 3.014, 14.417], [8.094, 8.4, 15.413], [4.581, 8.867, 17.907]]}, "notes_on_the_results": {"known_limit": "Where our DFT code holds a lanthanide's 4f shell in the core, it uses pslibrary's PAW files with an added f projector. That projector was set by agreement with VASP, so a repeat in VASP isn't wholly independent. "}, "run_times": ["melt and quench of 2 cells with the learned potential PET-MAD, 64 runs (161 atoms): 2,515 to 6,656 s each on 4 vCPUs (AMD EPYC, Intel Xeon).", "r²SCAN relaxation in our DFT code, 128 runs (161 atoms): 128 to 1,848 s each on 16 vCPUs (AMD EPYC, Intel Xeon).", "HSE06 single point in our DFT code, 4 runs (161 atoms): 502 to 836 s each on 16 vCPUs (AMD EPYC, Intel Xeon)."]}